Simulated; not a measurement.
{"formula": "MoPd2", "space_group": "Immm", "property": "relaxed structure and formation energy", "method": {"name": "r²SCAN", "program": "dft", "known_error": "On alloys and other crystals with few anions or none in our tests, it missed measured formation enthalpies by 0.05 eV per atom and volumes by 1.5% on average. Its competing phases and elements may have used any of our builds. Put on one zero, their energies agreed within 0.13 meV per atom in nine of ten, but about one magnetic run in fifty ended in another state."}, "notes": ["A learned potential took the relaxation's first steps, and DFT finished it. No distortion of lower symmetry was looked for, except any that an order of spins or orbitals brings, so the crystal may be unstable against one.", "The hull is built from a list of measured and predicted phases of these elements, in the same method. Most of those were relaxed by a learned potential and then loosely by DFT, which in a few left the potential's cell as it was.", "In our tests the cohesive energies of 22 transition metals missed by 0.4 eV per atom on average, and a compound carries its elements' errors in proportion.", "The states at the Fermi level are averaged over about 0.1 eV.", "The formation energy is relative to bcc Mo and fcc Pd (ferromagnetic in r²SCAN, unlike the real metal; the moments lower that metal by about 10 meV per Pd atom).", "Our list of phases has no other structure of this formula, so none was compared.", "The relaxed crystal is itself among the listed phases, one from the Materials Project."], "values": {"formation_energy_eV_per_atom": -0.079, "energy_above_hull_meV_per_atom": 0, "cohesive_energy_eV_per_atom": 4.69, "band_gap_eV": 0.0, "states_at_fermi_level_per_eV_per_atom": 0.67, "unenhanced_sommerfeld_coefficient_mJ_per_K2_per_mol_of_atoms": 1.58, "density_g_per_cm3": 11.55, "volume_Å3_per_atom": 14.8, "magnetic_order": "none", "dimensions_of_bonding": 3, "is_polar": false, "nearest_neighbours_Å": {"Pd–Pd": 2.72, "Mo–Mo": 2.74}, "neighbours": {"Mo": "2 Mo at 2.74 Å and 10 Pd (2 at 2.75 and 8 at 2.76 Å) [cuboctahedron]", "Pd": "7 Pd (1 at 2.72, 2 at 2.74 and 4 at 2.77 Å) and 5 Mo (1 at 2.75 and 4 at 2.76 Å) [cuboctahedron]"}, "lowest_mixture_of_other_formulas": [{"formula": "MoPd8", "space_group": "I4/mmm", "share_of_atoms": 0.75, "formation_energy_eV_per_atom": -0.092, "structure_is_from": "Alexandria"}, {"formula": "Mo", "share_of_atoms": 0.25}], "energy_above_that_mixture_meV_per_atom": -11}, "structure": {"cell": {"a": 2.74, "b": 3.95, "c": 8.207}, "sites": [["Mo", "2a", 0, 0, 0], ["Pd", "4i", 0, 0, 0.3345]], "relaxed_in": "r²SCAN", "before_relaxation": {"source": "a calculated one from the Materials Project", "space_group": "Immm", "cell": {"a": 2.747, "b": 3.944, "c": 8.228}, "sites": [["Mo", "2a", 0, 0, 0], ["Pd", "4i", 0, 0, 0.3348]]}}, "notes_on_the_results": {"notes": ["No lower state came from starting with parallel or opposed spins."]}, "run_times": {"relaxation_and_ground_state": ["The learned potential PET-MAD, first guess at the structure, which DFT may not use (3 atoms): 14 s on 4 vCPUs (AMD EPYC).", "r²SCAN single point, 12 runs: from 4 s (3 atoms, 1,024 k-points, light settings) to 26 s (6 atoms, 512 k-points, spin-polarised, light settings) on 4 vCPUs, summing to 2.0 min.", "r²SCAN relaxation, 2 runs (3 atoms, 5 steps): 11 s (960 k-points) and 53 s (4,608 k-points) on 4 vCPUs (Intel Xeon).", "r²SCAN single point with band energies (3 atoms, 960 k-points, bands at 711 k-points): 13 s on 4 vCPUs (Intel Xeon 6975P-C).", "Together these used 14 vCPU-minutes."]}}